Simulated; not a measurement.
{"formula": "Ba3Cu4Al2", "space_group": "C2/m", "property": "Bader charges", "method": {"name": "r²SCAN, with Bader's analysis of the density", "program": "our DFT code", "known_error": "In our tests on over 100 crystals, our DFT code's and VASP's mean charges of an element differed by 0.01 e in the median, and by about 0.3 e at most, in perchlorates, where our DFT code's match a calculation with all the electrons."}, "notes": ["Sites are numbered by element in the order of the structure's list, and are given only where an element's atoms differ by 0.05 e or more.", "A Bader charge is not an oxidation state: in a salt it's usually smaller, and in an alloy it also counts how the atoms share the space.", "Our own script averages the atoms' charges, and gives any maximum of the density on a bond between two like atoms of a non-metal or metalloid to those atoms.", "Electrons between the atoms, as in an electride, count as an atom's unless the density has a maximum there."], "structure": {"cell": {"a": 11.759, "b": 4.341, "c": 9.346, "beta": 99.85}, "sites": [["Ba", "2a", 0, 0, 0], ["Ba", "4i", 0.3875, 0, 0.6104], ["Cu", "4i", 0.1241, 0, 0.6933], ["Cu", "4i", 0.2576, 0, 0.931], ["Al", "4i", 0.3094, 0, 0.2028]], "relaxed_in": "r²SCAN", "starting_structure": "a calculated one from the Alexandria database"}, "values": {"mean_charges_e": {"Ba": 1.12, "Cu": -1.17, "Al": 0.65}, "charges_of_unlike_sites_e": {"Ba1": 1.18, "Ba2": 1.09, "Cu1": -1.4, "Cu2": -0.94}, "mean_basin_volumes_Å3": {"Ba": 31.0, "Cu": 25.6, "Al": 19.8}}, "ground_state": {"method": "r²SCAN", "program": "our DFT code", "energy_above_hull_meV_per_atom": 44, "magnetic_order": "none"}, "run_times": {"this_property": ["Our DFT code, r²SCAN single point with Bader charges (9 atoms, 432 k-points): 18 s on 16 vCPUs (AMD EPYC)."]}}